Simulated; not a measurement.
{"formula": "Ca2CrRuO6", "space_group": "P2_1/c", "property": "refractive index and optical absorption", "method": {"name": "r²SCAN+U by independent particles, moved to HSE06's gap, without excitons, local fields, phonons or spin–orbit coupling", "program": "dft", "known_error": "We have no test on magnets, and in our tests on 54 other crystals with direct gaps over 1.2 eV, it missed the refractive index measured below the gap by 3% on average."}, "notes": ["The onsets share the error of HSE06's gap. In our tests on 44 magnetic insulators of 3d metals, HSE06 missed the measured gap, mostly an edge of absorption, by 0.7 eV on average, and was usually too wide.", "Coordinates of k are in the reciprocal axes of the conventional cell.", "The remaining notes are on the crystal's structure and ground state.", "r²SCAN+U can choose the wrong magnetic order, or give one to a crystal that really has none."], "caution": "Some of these results are doubtful; see the notes after them.", "values": {"refractive_index_at_long_wavelengths": 2.61, "electronic_permittivity": 6.79, "refractive_index_at_589_nm": 3.35, "refractive_index_at_589_nm_by_polarisation": {"nearly perpendicular to the bc plane": 3.31, "along b": 3.36, "at 7° from c": 3.37}, "birefringence_at_long_wavelengths": 0.031, "birefringence_at_589_nm": 0.056, "abbe_number": null, "onset_of_direct_absorption_at_1_per_μm_eV": 2.07, "onset_above_band_gap_eV": 0.15, "onset_of_direct_absorption_at_10_per_μm_eV": 2.26, "direct_absorption_at_589_nm_per_μm": 2.0, "efficiency_of_an_ideal_solar_cell_0.5_μm_thick_by_direct_absorption_percent": 19.8}, "structure": {"cell": {"a": 5.335, "b": 5.446, "c": 9.281, "beta": 125.05}, "sites": [["Ca", "4e", 0.2384, 0.0493, 0.7493], ["Cr", "2a", 0, 0, 0], ["Ru", "2d", 0.5, 0, 0.5], ["O", "4e", 0.1632, 0.2055, 0.4578], ["O", "4e", 0.2534, 0.7079, 0.4567], ["O", "4e", 0.3333, 0.0201, 0.2508]], "relaxed_in": "r²SCAN+U (U = 1 eV on Cr)", "starting_structure": "a calculated one from the Alexandria database"}, "ground_state": {"method": "r²SCAN+U", "program": "dft", "energy_above_hull_meV_per_atom": 0, "magnetic_order": "ferrimagnetic"}, "notes_on_the_results": {"notes": ["Every transition is moved up by 1.03 eV, which makes the least direct gap 1.96 eV, as in HSE06. The band gap in HSE06 is 1.92 eV, and without phonons nothing is absorbed between the two.", "The transition across r²SCAN+U's least direct gap, at a point near k = (0.24, 0.23, −0.29), is forbidden or nearly so: its Kane energy 2|p|²/m is under 0.01 eV. The first transition at that point whose mean Kane energy is 1 eV or more lies 2.96 eV higher.", "The polarisations' onsets lie close together: their spread, from where one reaches 1 per μm to where all do, is 0.03 eV.", "Up to 9 eV, the mean ε₂, smoothed by 0.1 eV, has peaks of 8.5 at 2.6 eV, 6.2 at 4.0 eV and 5.1 at 7.7 eV.", "Light of 589 nm lies above the direct gap, so the index there is the real part of a complex one, which we haven't tested and which can change fast with the wavelength. The mean index rises by 0.2694 from 656 to 486 nm, for an Abbe number of 8.7, which doesn't count, since the crystal absorbs at or near those wavelengths.", "Sunlight (AM1.5G) offers 16.5 mA/cm² above the band gap of 1.92 eV, of which a film 500 nm thick on a mirror, with no reflection at its front, absorbs 13.4. With only the radiative loss of a perfect absorber with that gap, a film's efficiency would be 19.8%. That is as uncertain as the absorption near the edge.", "The shift exceeds the gap that it corrects, so the strength of the absorption near the edge is uncertain. Where that absorption is strong, the index is uncertain too, even at long wavelengths. In a magnet one shift for all transitions is crude, and those within an ion's own shell, which colour many such crystals, are missing.", "HSE06 can hold up moments and open a false gap in a compound of a 4d or 5d metal that is really a metal, as many ruthenates and molybdates are.", "The remaining notes are on the crystal's structure and ground state.", "The crystal has moments on Ru, which has no U, and in our tests on such compounds the gap in r²SCAN+U was typically a third of HSE06's.", "The ground state leaves out spin–orbit coupling, which is strong on Ru, and can change or remove the moments, and with them the order and any gap."]}, "run_times": {"this_property": ["HSE06 single point with band energies (20 atoms, 36 k-points, bands at 12 k-points, spin-polarised): 62 s on 16 vCPUs (AMD EPYC).", "r²SCAN+U single point with independent-particle optics (20 atoms, 200 k-points, 100-point k-mesh for the optics, 178 bands, k·p interpolation between the k-points, spin-polarised): 73 s on 16 vCPUs (AMD EPYC).", "r²SCAN+U single point with independent-particle optics (20 atoms, 200 k-points, 1 k-point for the optics, 65 empty bands, spin-polarised): 66 s on 16 vCPUs (AMD EPYC).", "Together these used 54 vCPU-minutes."]}}